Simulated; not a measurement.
{"formula": "ScHfCu4", "space_group": "F-43m", "property": "electric field gradients and quadrupole couplings", "method": {"name": "r²SCAN", "program": "dft", "known_error": "In our tests on 74 crystals, 83 quadrupole couplings of various elements lay typically 10% from the measured ones, and within 25% four times in five, though small ones can be far off."}, "notes": ["The gradients are for atoms at rest. Vzz is the tensor's principal value of largest size. A coupling is the size of eQVzz/h, for the isotope's tabulated quadrupole moment Q (Stone, IAEA, INDC(NDS)-0833, 2021).", "Spin–orbit coupling is left out, which can move the gradients at and beside Hf. In our tests it moved some heavy elements' by next to nothing, and Bi's in Bi₂Se₃ by over half."], "structure": {"cell": {"a": 7.059}, "sites": [["Sc", "4a", 0, 0, 0], ["Hf", "4c", 0.25, 0.25, 0.25], ["Cu", "16e", 0.625, 0.625, 0.625]], "relaxed_in": "r²SCAN", "starting_structure": "a calculated one from the Alexandria database"}, "values": {"sites": {"Sc": {"Vzz_1e21_V_per_m2": 0.0}, "Hf": {"Vzz_1e21_V_per_m2": 0.0}, "Cu": {"Vzz_1e21_V_per_m2": -2.4, "asymmetry": 0.0, "Vzz_axis": "along ⟨111⟩", "isotope": "63Cu", "quadrupole_coupling_size_MHz": 12.8, "highest_NQR_line_MHz": 6.39}}}, "ground_state": {"method": "r²SCAN", "program": "dft", "energy_above_hull_meV_per_atom": 87, "magnetic_order": "none"}, "notes_on_the_results": {"notes": ["Among the atoms of Cu, Vzz lies along 4 different directions.", "By Löwdin's projections, Cu's d orbitals hold 9.69 electrons, and dxy + dx²−y² − (dxz + dyz)/2 − dz² is −0.05, with z along the axis of Vzz. These counts move charge from anions to cations, so they compare only between sites with like neighbours, and to about 0.03 electron. A positive imbalance makes Vzz more positive, but uneven p orbitals, which aren't counted, often outweigh it.", "The remaining notes are on the crystal's structure and ground state.", "Another structure of this formula, one from OQMD in space group P4/mmm, lies 70 meV per atom below the crystal."]}, "run_times": {"this_property": ["r²SCAN single point with electric field gradients, 2 runs (6 atoms): 26 s (13×13×13 k-mesh) and 49 s (17×17×17 k-mesh) on 4 vCPUs (Intel Xeon).", "r²SCAN single point (6 atoms, 1,024 k-points): 18 s on 4 vCPUs (Intel Xeon).", "Together these used 6.2 vCPU-minutes."]}}